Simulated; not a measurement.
{"defect": "a vacancy of Ta", "place": "in the electrode's outer plane at interface 1", "stack": "monoclinic HfO₂(001) between TaN(001) electrodes", "series": ["The electrode's outermost Ta site at interface 1, in a stack of monoclinic HfO₂(001) between TaN(001) electrodes, by what takes it", "A vacancy of Ta, in a stack of monoclinic HfO₂(001) between TaN(001) electrodes, by its depth"], "model": "The clean cell has 310 atoms and an area of 132 Å², with sides of 11.5 and 11.6 Å. It repeats the electrode and the oxide with no vacuum, so it's a shorted capacitor with two interfaces, whose outer planes of metal are 19.0 Å apart. The electrode is 5 atomic planes of stoichiometric rock-salt TaN(001). It's strained by +3.4% and +2.0% in the plane, to fit the oxide, which has r²SCAN's lattice. The oxide has its exact formula, with no further oxygen for the electrode. From interface 1 to 2, its planes of 10 cations have 12, 18, 20, 20, 20, 19 and 11 O atoms before, between and after them. The electrode has drawn O outwards, so that the oxide's outer layers are rebuilt and have O vacancies of their own. The learned potential PET-MAD annealed its faces from 2200 K, with springs that kept the electrode whole and the layers from mixing. r²SCAN took the lowest of 2 such stacks, tried 28 local disturbances on it (none of the last round lowered it by over 0.06 eV), and relaxed its atoms and period. It is one model, and a real interface has many structures. ", "method": "Plane-wave PAW DFT, with waves that fade out about a cutoff of 510 eV and end at 561, a shifted 2×2×1 k-mesh and 0.2 eV of Gaussian smearing, extrapolated to none. The meta-GGA r²SCAN relaxed all the atoms. The screened hybrid HSE06, the meta-GGA LAK and the GGA PBEsol are single points on its structures. Each functional's last run had a search for lower electronic states, and a free spin unless a note says otherwise. A hybrid gives the oxide the widest gap of these, and is the least suited to the metal. The learned potential PET-MAD relaxed 25 starts at this site. r²SCAN relaxed 3 of the resulting forms. Before r²SCAN's lowest form was chosen, another learned potential relaxed 64 distortions of the best so far, and r²SCAN relaxed 2 of the new forms that it gave. The lattice is the clean stack's. Every formation energy includes r²SCAN's step to a 4×4×1 mesh, which is +0.01 eV. The oxide's band edges are its bulk's in the same functional, lined up by the potential at its inner atoms. The cell is neutral, so any charge on the defect comes from the electrodes, whose Fermi level sets it. Every value is for this cell's 7.5 × 10¹³ defects per cm², with no correction to a lone defect. Inside the oxide that density favours smaller charges, lowers a positive defect's levels and raises a negative one's. No value has vibrations or temperature.", "known_errors": "Against 10 measured barriers for electrons, in stacks with stoichiometric interfaces, HSE06 was 1.34 eV off on average (42% of their size), mostly too low. That failed our check, as it did no better between like cases than predicting no change. Against 8 measured barriers for electrons, in stacks with oxidised interfaces, HSE06 was 0.80 eV off on average (25% of their size), mostly too low. That failed our check, as it did no better between like cases than predicting no change. A defect's shift of the barrier had the measured sign in 9 of 9 cases in HSE06, as a median over sites, though 7 of those medians were under 0.1 eV. No formation energy or size of a shift was checked. Where this model's barriers differ from a real gate's, a defect inside the oxide can take another charge there, and its energy differs by about its charge times that. In r²SCAN, doubling the cell's area (at one k-point) lowered the formation energies of charged defects inside the oxide by 0.07 to 0.21 eV in HfO₂ (four cases, averaging 3.5% of their mean size) and by 0.4 to 0.5 eV in SiO₂ (three, 23%). It moved two in amorphous Al₂O₃ by −0.1 and +0.7 eV, the second of which had rebuilt the small cell's glass, and two at an interface by up to 0.06 eV. A harder search, from other random starts, agreed within 0.02 eV in 22 of 23 sampled cases, and lowered one O vacancy in a glass by 1.4 eV (23%). Both used only PET-MAD. Further starts from another learned potential lowered 5 of 50 cases by over 0.1 eV, by a median of 0.4 eV (19%) and up to 4.8, and the method says whether this case had those. No search annealed, so a lower form can still be missed, above all in a glass.", "notes": ["In r²SCAN Ta110 has left its site, in the electrode's outer plane at interface 1, for a place 1.8 Å away and 0.8 Å from the electrode's outer plane at interface 1. So the values are of the defect together with that rearrangement.", "The barrier's shift is this form's, and not the defect's in general. In r²SCAN another form, in which no atom has left its site, is 0.23 eV higher, and at this cell's density shifts it by +0.12 eV instead of −0.15.", "The clean oxide has filled states of its own in its gap, 0.5 eV under the Fermi level in r²SCAN."], "conventions": "A formation energy exchanges atoms with bcc Ta. A solid element has its r²SCAN structure and no spin, and a hybrid's energy for a metal is a doubtful zero. Edges and peaks count from the Fermi level, and the near atoms' places from the defect, with z rising through the oxide from interface 1 to 2. The barrier runs from the Fermi level to the oxide's conduction edge. The bands' shift fades towards a far electrode because the two are shorted. The barrier's shift follows that of the bands back to the nearer interface, and a positive one raises the electrode's effective work function.", "the_site_in_the_clean_stack_in_r²SCAN": [{"atom": "Ta128", "bonds_angstrom": ["N 2.12", "N 2.18", "N 2.22", "N 2.25", "O 2.28"], "bader_charge": 1.61}], "shift_of_that_barrier_eV": {"HSE06": -0.19, "LAK": -0.12, "r²SCAN": -0.15, "PBEsol": -0.13}, "agreement_of_the_functionals": {"formation_energy": "opposite signs, with a spread of 1.37 eV, or 253% of its mean size", "shift_of_the_barrier": "the same sign in all, with a spread of 0.07 eV, or 47% of its mean size"}, "relaxed_structure": {"r²SCAN": {"bonds_angstrom": {"N108": {"Ta110": 1.97, "Ta88": 2.07, "Ta119": 2.3, "Ta118": 2.33}, "N120": {"Ta110": 2.06, "Ta100": 2.13, "Ta123": 2.19, "Ta124": 2.25}, "N98": {"Ta104": 2.06, "Ta100": 2.07, "Ta76": 2.21, "Ta88": 2.27, "Ta101": 2.28}, "N127": {"Ta119": 2.09, "Ta129": 2.11, "Ta104": 2.15, "Ta130": 2.25}, "O136": {"Hf142": 1.98, "Hf146": 2.02, "Ta110": 2.1}}, "distances_across_the_vacancy_angstrom": {"N108–O136": {"now": 2.69, "clean": 2.47}, "N127–O136": {"now": 3.75, "clean": 3.08}, "N98–N127": {"now": 3.1, "clean": 3.08}, "N120–N98": {"now": 3.08, "clean": 3.11}, "N120–O136": {"now": 3.92, "clean": 3.26}, "N108–N127": {"now": 3.26, "clean": 3.36}}, "new_bonds_between_host_atoms_angstrom": {"Ta88–N98": 2.27, "N105–Hf145": 2.28, "Ta110–O136": 2.1, "Hf146–O161": 2.44}, "broken_bonds_angstrom": {"N80–Ta110": 3.38, "N105–Ta110": 3.56, "N107–Ta110": 3.73, "Hf145–O169": 3.63}, "largest_move_of_a_host_atom_angstrom": {"within 5 Å": 1.84, "beyond": 0.48}, "near_atoms_angstrom": {"Ta110": [0.97, -0.64, 0.85], "N108": [-0.09, -2.02, -0.06], "N98": [-0.29, 0.63, -1.97], "N120": [1.94, 1.03, 0.12], "N127": [-2.59, 0.08, 0.04], "Ta88": [0.12, -1.6, -2.07], "Ta100": [1.78, 0.68, -1.97], "O136": [-0.13, -1.28, 2.53], "N121": [-0.52, 2.93, 0.04], "Hf142": [-0.72, 0.57, 2.9], "Ta104": [-2.25, 0.0, -2.08], "Ta119": [-2.39, -2.0, -0.03], "Ta129": [-2.4, 2.18, 0.03], "O135": [2.09, -1.85, 1.95], "O132": [-1.89, 2.02, 2.08], "N80": [2.39, -1.38, -2.12], "Ta101": [-0.79, 2.86, -2.07], "Ta124": [1.63, 3.25, 0.04], "Ta76": [-0.19, 0.28, -4.15], "Ta118": [0.9, -4.13, -0.04], "Ta123": [4.12, 0.91, 0.3], "Hf146": [0.83, -2.87, 3.33], "Ta130": [-4.79, -0.42, 0.05]}}}, "other_minima_without_the_electronic_search": {"r²SCAN": [{"eV_higher": 0.23}, {"eV_higher": 0.84}]}, "electrons": {"HSE06": {"oxide_edges_nearest_the_defect_in_the_clean_stack_eV": {"valence": -4.72}, "bader_charges": {"N108": -1.69, "N120": -1.78, "N98": -1.76, "N127": -1.7, "O136": -1.31}, "their_changes_from_the_clean_stack": {"N108": 0.03, "N120": 0.0, "N98": -0.02, "N127": 0.07, "O136": 0.03}, "spin_on_the_near_atoms_muB": 0.0, "shift_of_the_oxide's_bands_eV_by_distance_from_that_interface": {"4 Å": -0.08, "7 Å": -0.13, "10 Å": -0.11, "12 Å": -0.08, "15 Å": -0.06}}, "LAK": {"oxide_edges_nearest_the_defect_in_the_clean_stack_eV": {"valence": -4.11, "conduction": 0.7}, "bader_charges": {"N108": -1.73, "N120": -1.82, "N98": -1.83, "N127": -1.75, "O136": -1.32}, "their_changes_from_the_clean_stack": {"N108": 0.04, "N120": 0.02, "N98": -0.04, "N127": 0.08, "O136": 0.03}, "spin_on_the_near_atoms_muB": 0.0, "shift_of_the_oxide's_bands_eV_by_distance_from_that_interface": {"4 Å": -0.02, "7 Å": -0.08, "10 Å": -0.07, "12 Å": -0.05, "15 Å": -0.04}}, "r²SCAN": {"oxide_edges_nearest_the_defect_in_the_clean_stack_eV": {"valence": -3.93}, "bader_charges": {"N108": -1.66, "N120": -1.75, "N98": -1.73, "N127": -1.68, "O136": -1.29}, "their_changes_from_the_clean_stack": {"N108": 0.03, "N120": 0.01, "N98": -0.03, "N127": 0.07, "O136": 0.03}, "spin_on_the_near_atoms_muB": 0.0, "shift_of_the_oxide's_bands_eV_by_distance_from_that_interface": {"4 Å": -0.05, "7 Å": -0.1, "10 Å": -0.08, "12 Å": -0.06, "15 Å": -0.04}}, "PBEsol": {"oxide_edges_nearest_the_defect_in_the_clean_stack_eV": {"valence": -3.5}, "bader_charges": {"N108": -1.57, "N120": -1.66, "N98": -1.64, "N127": -1.58, "O136": -1.24}, "their_changes_from_the_clean_stack": {"N108": 0.02, "N120": 0.0, "N98": -0.02, "N127": 0.07, "O136": 0.03}, "spin_on_the_near_atoms_muB": 0.0, "shift_of_the_oxide's_bands_eV_by_distance_from_that_interface": {"4 Å": -0.04, "7 Å": -0.09, "10 Å": -0.07, "12 Å": -0.05, "15 Å": -0.04}}}, "run_times": ["search of the defect's forms with the learned potential PET-MAD (309 atoms): 644 s on 16 vCPUs (AMD EPYC).", "relaxation with r²SCAN (310 atoms): 14 s on one H200.", "single point with r²SCAN, 2 runs (310 atoms): 575 to 1,690 s each on 32 vCPUs (AMD EPYC).", "relaxation with r²SCAN, 5 runs (309 atoms): 1,013 to 2,918 s each on 32 vCPUs (AMD EPYC 9755, Intel Xeon).", "relaxations with a learned potential, and not DFT (309 atoms): 15 s on one shared H100.", "single point with r²SCAN, 2 runs (309 atoms): 27 to 107 s each on one H100.", "relaxation with r²SCAN (310 atoms): 28 s on one H100.", "single point with HSE06 (310 atoms): 318 s on one H200.", "single point with HSE06 (309 atoms): 577 s on one H100.", "single point with LAK (310 atoms): 2,741 s on 32 vCPUs (AMD EPYC).", "single point with LAK (309 atoms): 197 s on one H100.", "single point with PBEsol, 2 runs (309 to 310 atoms): 1,035 to 4,300 s each on 32 vCPUs (AMD EPYC, AMD EPYC 9755)."]}